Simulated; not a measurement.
{"series": "A molecule breaks one of a surface atom's bonds (the etchant: HCl; the proton's relay: none; the surface: β-Si₃N₄(0001) with 6.0 NH₂ and 6.0 NH per nm²; the site: 1; the atom's end groups: F; the atom's bonds to the solid: 3; the kind of bond: one to the solid)", "what_changes": "the bond", "about": "These values are gathered from the members' own records, and the series may have further members that aren't given here. A pair of members is compared in the methods that have both. The methods disagree on it if two put it in opposite orders, each by more than any stated margin, and it's otherwise too close to tell if one is within that margin. Signs are counted likewise. A percentage is null where the mean size is within the margin. Agreement between methods doesn't show that they're right.", "quantities": [{"quantity": "the adsorption energy, in eV", "methods_and_checks": [{"for": ["to *N (a back bond)"], "about": "Plane-wave PAW DFT on slabs in the DFT code, with no zero-point terms. A learned potential proposed the structures, r²SCAN+rVV10 converged them, and any other method is a single point on those. Where 17 saddles from the same search were set against experiments, mostly for small molecules on silicon and metals, r²SCAN+rVV10's energy from the gas was off by 0.38 eV on average (70% of their mean size), and too low in 16. Against seven measured activation energies of eliminations from silanes, halodisilanes and germanes in the gas, r²SCAN+rVV10 with zero-point terms was off by 0.18 eV on average (8%), and missed our mark on the changes between like reactions (0.28 eV off, or about 100% of their mean size). On those molecules ωB97M-V (7%) and CCSD(T) (5%) met our marks. The highest step of one atom's removal didn't predict the measured activation energies of eight whole etches of Si and SiO₂, and missed our mark. Three of those, all by halogens or their atoms, had a stage for which no path to a stable product was found, and the other five were off by 0.8 eV on average (about 80%). RPBE has no dispersion term, so can put a state that dispersion binds, as it does a large adsorbed molecule, far too high. The methods' agreement is therefore also counted without it."}, {"for": ["to *NH (a back bond)"], "about": "Plane-wave PAW DFT on slabs in the DFT code, with no zero-point terms. A learned potential proposed the structures, r²SCAN+rVV10 converged them, and any other method is a single point on those. Where 17 saddles from the same search were set against experiments, mostly for small molecules on silicon and metals, r²SCAN+rVV10's energy from the gas was off by 0.38 eV on average (70% of their mean size), and too low in 16. Against seven measured activation energies of eliminations from silanes, halodisilanes and germanes in the gas, r²SCAN+rVV10 with zero-point terms was off by 0.18 eV on average (8%), and missed our mark on the changes between like reactions (0.28 eV off, or about 100% of their mean size). On those molecules ωB97M-V (7%) and CCSD(T) (5%) met our marks. The highest step of one atom's removal didn't predict the measured activation energies of eight whole etches of Si and SiO₂, and missed our mark. Three of those, all by halogens or their atoms, had a stage for which no path to a stable product was found, and the other five were off by 0.8 eV on average (about 80%). RPBE has no dispersion term, so can put a state that dispersion binds, as it does a large adsorbed molecule, far too high. The methods' agreement is therefore also counted without it. A value “on a cluster” is a hybrid's on the slab, corrected to the named method on a cluster that is cut from it, and so isn't independent of that hybrid's."}], "members": [{"member": "to *N (a back bond)", "note": "Its own record lists a doubt. Its path starts with one bond already parted, for which no saddle was located. In its adsorbed complex a proton is shared or has passed to a base.", "r²SCAN+rVV10": -1.11, "HSE06-D3(BJ)": -1.13, "rev-vdW-DF2": -1.0, "RPBE": -0.52, "ωB97M-V": -1.0}, {"member": "to *NH (a back bond)", "note": "Its own record lists a doubt. The bond may stay as a dative one, so this is an addition across it. In its adsorbed complex a proton is shared or has passed to a base.", "r²SCAN+rVV10": -1.11, "CCSD(T) on a cluster": -0.93, "HSE06-D3(BJ)": -1.13, "rev-vdW-DF2": -1.0, "RPBE": -0.52, "ωB97M-V": -1.0}], "agreement": {"margin": 0.03, "all methods but RPBE and CCSD(T) on a cluster": {"on_each_member's_sign": {"agree": 2, "disagree": 0}, "on_each_pair's_order": {"agree": 0, "disagree": 0, "too_close_to_tell": 1}}, "all methods": {"on_each_member's_sign": {"agree": 2, "disagree": 0}, "on_each_pair's_order": {"agree": 0, "disagree": 0, "too_close_to_tell": 1}}, "HSE06-D3(BJ) against r²SCAN+rVV10": {"on_each_member's_sign": {"agree": 2, "disagree": 0}, "on_each_pair's_order": {"agree": 0, "disagree": 0, "too_close_to_tell": 1}, "mean_difference": -0.02, "mean_absolute_difference_as_percent_of_the_mean_size": 1.8, "mean_absolute_difference_in_changes_between_members_as_percent_of_their_mean_size": null}, "rev-vdW-DF2 against r²SCAN+rVV10": {"on_each_member's_sign": {"agree": 2, "disagree": 0}, "on_each_pair's_order": {"agree": 0, "disagree": 0, "too_close_to_tell": 1}, "mean_difference": 0.11, "mean_absolute_difference_as_percent_of_the_mean_size": 9.9, "mean_absolute_difference_in_changes_between_members_as_percent_of_their_mean_size": null}, "ωB97M-V against r²SCAN+rVV10": {"on_each_member's_sign": {"agree": 2, "disagree": 0}, "on_each_pair's_order": {"agree": 0, "disagree": 0, "too_close_to_tell": 1}, "mean_difference": 0.11, "mean_absolute_difference_as_percent_of_the_mean_size": 9.9, "mean_absolute_difference_in_changes_between_members_as_percent_of_their_mean_size": null}, "RPBE against r²SCAN+rVV10": {"on_each_member's_sign": {"agree": 2, "disagree": 0}, "on_each_pair's_order": {"agree": 0, "disagree": 0, "too_close_to_tell": 1}, "mean_difference": 0.59, "mean_absolute_difference_as_percent_of_the_mean_size": 53.2, "mean_absolute_difference_in_changes_between_members_as_percent_of_their_mean_size": null}}}]}